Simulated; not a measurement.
{"formula": "BiSiF7", "space_group": "P2_1", "property": "lattice thermal conductivity", "of": {"temperature_K": 300}, "method": {"name": "the phonons' Boltzmann equation with three-phonon, four-phonon and isotope scattering, and wave-like tunnelling between branches, on forces from r²SCAN", "program": "The DFT code, phono3py 4.13 and FourPhonon 1.3, with our own scripts for the force constants", "known_error": "In our test of r²SCAN near 300 K on 7 crystals with such strongly damped phonons, it was typically a factor of 1.4 from the measured value, and mostly too low."}, "notes": ["The crystal is taken as perfectly ordered, and any mixing of its elements on one kind of site, as in a solid solution, would usually lower the conductivity, and greatly if their masses differ widely.", "The conductivity is a mean over directions, for the perfect lattice as it is at 0 K, whether or not that survives to this temperature.", "The force constants were fitted to the forces in 142 randomly displaced supercells, with Born charges found by perturbation theory with r²SCAN.", "The strongest bonds set the cubic forces' share, which says little of a loosely held atom.", "The carriers' medians are weighted by the heat that each mode carries, and that of the free path needn't be the product of the other two. These medians follow whichever modes still carry the heat, so more scattering can raise them.", "Branches are counted from the lowest at each wavevector.", "The phonons' mesh has 315 wavevectors, and a listed mode's share of the heat is that of all its equivalent wavevectors together. The modes nearest Γ also stand for the longer waves that the mesh misses, so their shares, and those of the lowest frequencies, depend on the mesh. The four-phonon rates are sampled at random, so the lifetime and share of a mode that is scattered mostly that way can be far off.", "Tunnelling between branches is in the conductivity, and is left out of the shares of the heat and of the medians.", "An element's sites are numbered in the order in which the structure lists them.", "Wavevectors q are in the reciprocal axes of the conventional cell.", "The vibrations are calculated without spin–orbit coupling, which can shift them with such heavy atoms.", "The remaining notes are on the crystal's structure and ground state.", "Without spin–orbit coupling, the gap in r²SCAN of a compound of Pb, Bi or Po can be far wider than the real one, as it is in PbTe and Bi₂Te₃.", "With spin–orbit coupling a gap in r²SCAN is usually too narrow, so it needn't be nearer the real one than the gap without."], "caution": "Some of these results are doubtful; see the notes after them.", "values": {"conductivity_W_per_m_K": 1.1, "conductivity_by_axis_W_per_m_K": {"a": 1.1, "b": 1.3, "c": 0.99}, "isotopically_pure_conductivity_W_per_m_K": 1.1, "conductivity_in_100_nm_grains_W_per_m_K": 1.0, "conductivity_by_axis_within_one_100_nm_grain_W_per_m_K": {"a": 1.0, "b": 1.2, "c": 0.91}, "frequency_below_which_heat_is_carried_in_100_nm_grains_cm-1": {"50%": 51, "90%": 513}, "percent_of_heat_by_the_lowest_three_branches_in_100_nm_grains": 62, "lattice_thermal_diffusivity_mm2_per_s": 0.46, "isochoric_heat_capacity_MJ_per_m3_K": 2.48, "heat_carriers": {"median_free_path_nm": 5.4, "median_speed_km_per_s": 2.1, "median_lifetime_ps": 2.7, "percent_of_heat_capacity_that_carries_half_the_heat": 1.3}, "frequency_below_which_heat_is_carried_cm-1": {"50%": 49, "90%": 503}, "percent_of_heat_by_frequency_cm-1": {"0 to 100": 72, "100 to 200": 9, "200 to 300": 2, "300 to 400": 2, "400 to 500": 5, "500 to 600": 3, "600 to 700": 1, "700 to 800": 6}, "percent_of_heat_by_branch": {"1": 29, "2": 25, "3": 12, "4": 1, "5": 1, "6": 1, "7 to 54": 31}, "modes_that_carry_the_most_heat": [{"branch": 1, "at": "q = (0, 1/9, 0)", "equivalent_wavevectors": 2, "frequency_cm-1": 15, "speed_km_per_s": 2.1, "lifetime_ps": 35, "percent_of_heat": 3.4}, {"branch": 2, "at": "q = (0, 1/9, 1/5)", "equivalent_wavevectors": 4, "frequency_cm-1": 32, "speed_km_per_s": 3.2, "lifetime_ps": 6.0, "percent_of_heat": 2.7}, {"branch": 1, "at": "q = (0, 0, 1/5)", "equivalent_wavevectors": 2, "frequency_cm-1": 17, "speed_km_per_s": 1.9, "lifetime_ps": 26, "percent_of_heat": 2.6}, {"branch": 3, "at": "q = (0, 1/9, 1/5)", "equivalent_wavevectors": 4, "frequency_cm-1": 46, "speed_km_per_s": 3.9, "lifetime_ps": 2.9, "percent_of_heat": 1.9}, {"branch": 2, "at": "q = (0, 0, 1/5)", "equivalent_wavevectors": 2, "frequency_cm-1": 21, "speed_km_per_s": 2.7, "lifetime_ps": 9.7, "percent_of_heat": 1.9}, {"branch": 3, "at": "q = (0, 1/9, 0)", "equivalent_wavevectors": 2, "frequency_cm-1": 25, "speed_km_per_s": 3.4, "lifetime_ps": 7.6, "percent_of_heat": 1.8}, {"branch": 2, "at": "q = (1/7, 1/9, 0)", "equivalent_wavevectors": 4, "frequency_cm-1": 24, "speed_km_per_s": 2.3, "lifetime_ps": 8.3, "percent_of_heat": 1.8}, {"branch": 2, "at": "q = (1/7, 0, 0)", "equivalent_wavevectors": 2, "frequency_cm-1": 28, "speed_km_per_s": 3.2, "lifetime_ps": 6.5, "percent_of_heat": 1.7}], "heat_capacity_weighted_anharmonic_linewidth_percent_of_frequency": 4.5, "that_linewidth_without_four_phonon_scattering_percent": 2.7, "cubic_forces_at_classical_thermal_displacements_percent_of_harmonic": 15, "four_phonon_percent_of_heat_carrying_phonons_scattering": 25, "tunnelling_percent_of_conductivity": 28}, "structure": {"cell": {"a": 5.915, "b": 5.185, "c": 7.864, "beta": 100.4}, "sites": [["Bi", "2a", 0.1689, 0, 0.1841], ["Si", "2a", 0.2996, 0.0233, 0.7174], ["F", "2a", 0.0681, 0.8357, 0.7176], ["F", "2a", 0.1031, 0.6301, 0.0387], ["F", "2a", 0.127, 0.2921, 0.7105], ["F", "2a", 0.2535, 0.0156, 0.5013], ["F", "2a", 0.3488, 0.0452, 0.9386], ["F", "2a", 0.4739, 0.7227, 0.2852], ["F", "2a", 0.4752, 0.7674, 0.732]], "relaxed_in": "r²SCAN", "starting_structure": "a guess, made by putting other elements into another crystal's structure, and relaxing or resizing it with learned potentials"}, "ground_state": {"method": "r²SCAN", "program": "dft", "energy_above_hull_meV_per_atom": 0, "magnetic_order": "none"}, "notes_on_the_results": {"notes": ["The conductivity would be 32% higher without four-phonon scattering, and unchanged in the relaxation-time approximation.", "Our own correction for the longest sound waves, which phono3py's mesh samples poorly, gives 9% of the conductivity.", "The grains' walls are taken to scatter every phonon. The conductivity in grains includes 0.31 W/(m K) of tunnelling, which was calculated again with the walls' scattering added to the modes' widths. The values by axis within one grain include tunnelling.", "Tunnelling isn't calculated again for the mean values without four-phonon scattering and with one isotope of each element, but is held at 0.31 W/(m K).", "By the fitted force constants, the lowest optical mode at Γ is 58 cm⁻¹, with 92% of its kinetic energy on F (26% on F7 and 21% on F1); and the lowest mode of the waves that double the cell, at q = (0, 0, 1/2), is 33 cm⁻¹, moving the atoms mostly along b, with 61% of its kinetic energy on Bi and 32% on F. Under 40 cm⁻¹ the fit can be off by tens of cm⁻¹, and can hide a weak instability. A mode can be low because its atoms are heavy, so these shares needn't show which atom is held most loosely.", "At 300 K its phonons are strongly damped. Heat then also shifts their frequencies, which is left out, and can change the value by a third or more.", "A separate calculation of its harmonic spectrum, by frozen waves, found no imaginary mode at its own wavevectors."]}, "run_times": {"this_property": ["Drawing of randomly displaced supercells: 3 s on 4 vCPUs (AMD EPYC).", "r²SCAN single point, 50 runs: from 14 s (54 atoms, 4 k-points) to 33 s (90 atoms, 2 k-points) on 4 vCPUs (AMD EPYC), summing to 18 min.", "r²SCAN single point, 96 runs: from 4 s (72 atoms, 4 k-points) to 22 s (90 atoms, 2×2×2 k-mesh) on 16 vCPUs (AMD EPYC), summing to 17 min.", "r²SCAN DFPT permittivity and Born charges with their ground state (18 atoms, 48 k-points, further k-points of its own for the field's response): 14 s on 16 vCPUs (AMD EPYC).", "phono3py and FourPhonon, phonon Boltzmann transport with three-phonon scattering and randomly sampled four-phonon processes, after a fit of force constants to given forces (18 atoms, 315 three-phonon q-points): 12 min on 16 vCPUs (AMD EPYC).", "Together these used 9.0 vCPU-hours."]}}